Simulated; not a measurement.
{"formula": "LiGaO2", "space_group": "Pna2_1", "property": "the band gap in LAK, TASK, mTASK or HLE17, semilocal stand-ins for a hybrid", "method": {"name": "a meta-GGA made for gaps, starting from the crystal as relaxed in r²SCAN", "program": "VASP 6.6.1", "settings": {"functional": "TASK"}, "run_in": "TASK", "in_general": "Each meta-GGA is self-consistent on the ground state's structure and magnetic order, without spin–orbit coupling. In our tests against measured gaps, mean errors for s–p semiconductors and wide-gap insulators were: TASK +0.1 and −0.5 eV, mTASK +0.4 and +0.5, LAK −0.2 and −2.4, HLE17 −0.3 and −1.7, and r²SCAN −0.6 and −2.5. All were low for oxides with empty d shells, and TASK averaged −0.7 in oxides and fluorides. VASP gives the levels, and our own scripts find the band edges. Any check in GPAW calls Libxc through a wrapper of our own for LAK and HLE17, and makes some of its PAW files afresh."}, "structure": {"cell": {"a": 5.394, "b": 6.35, "c": 5.007}, "sites": [["Li", "4a", 0.0821, 0.1243, 0], ["Ga", "4a", 0.0828, 0.6261, -0.0042], ["O", "4a", 0.07, 0.6133, 0.6258], ["O", "4a", 0.0911, 0.1374, 0.6053]], "relaxed_in": "r²SCAN", "starting_structure": "a measured one from the Crystallography Open Database"}, "values": {"band_gap_in_TASK_in_eV": 5.14, "excess_of_the_least_direct_gap_over_the_band_gap_in_TASK_in_eV": 0}, "notes_on_the_results": {"notes": ["Band gap in TASK, by VASP, on the structure that r²SCAN gave: 5.14 eV, direct, at Γ.", "Band gap in r²SCAN itself, by our DFT code in the ground state: 3.97 eV, direct, at Γ."]}, "run_times": {"this_calculation": ["VASP, TASK ground state and band-edge search (16 atoms, 54 k-points): 3.8 min on 16 vCPUs (AMD EPYC)."]}}